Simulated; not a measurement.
{"material": "amorphous Si₀.₈Tm₀.₂O₁.₉ on Si", "family": "amorphous insulators on silicon, germanium and other cubic channels", "design": {"channel": "Si", "host": "Si", "guest": "Tm", "share": 0.2, "nitrogen": 0}, "what": "one periodic stack of amorphous Si₀.₈Tm₀.₂O₁.₉ and Si(001), with two interfaces", "formula": "Tm8O92Si120", "method": "A stack is periodic, with two abrupt interfaces on Si(001), and has no native oxide, interlayer, hydrogen or fixed charge. The insulator has just enough extra anions to take the electrons of the faces' cut bonds. The insulator was melted and quenched between the faces by the learned potential PET-MAD, with every mass set to 25 u, under restraints that keep the channel whole, its back bonds free of anions, the anions apart and the film unpolarised. Then r²SCAN relaxed it for up to about eight steps at one k-point, with the channel's inner planes held, and lined up the two sides by the potentials at their atoms. The insulator's edges are medians over 6 cells of the glass alone, which PET-MAD quenched and r²SCAN relaxed. They are from PBE0 with 1/ε∞ of exact exchange, in one snapshot of PET-MAD's zero-point and 300 K vibrations. The channel's edges are HSE06's at r²SCAN's lattice, with the valence edge raised as spin–orbit coupling raises r²SCAN's. The code is our DFT code, but for the channel's lattice and spin–orbit shift and the glass's ε∞, which are VASP's.", "check_against_measurements": {"summary": "This method failed its check, against internal photoemission from one group on 12 channels and photoemission from seven groups on silicon. Between channels, a change in the insulator's conduction edge over the channel's valence edge was 0.68 eV off (root mean square), where 0.5 was allowed and predicting no change gives 0.70. A change of insulator was 0.69 eV off for electrons, against 0.64, and 0.87 for holes, against 0.92. Without silica, both were about twice as far off as predicting no change. Against internal photoemission, the conduction edges of insulators other than silica lay 0.5 eV too low on silicon, on average, and 0.5 eV too high on germanium. Barriers for holes were 0.7 eV too high on average, and Al₂O₃'s and HfO₂'s on silicon 0.9 to 2.3 eV too high. Nine of the alloy channels weren't compared, SiGe among them. The channel's gap, which the barrier for electrons subtracts, is unchecked, as are the density, the permittivity and the bonds.", "properties": {}}, "known_limit": "Where our DFT code holds a lanthanide's 4f shell in the core, it uses pslibrary's PAW files with an added f projector. That projector was set by agreement with VASP, so a repeat in VASP isn't wholly independent.", "caveats": ["The potential feels no long-range field, and it sets where the ions near the interface end up, and so the interface's dipole. Melting eight pairs again in r²SCAN moved their mean barriers by up to 0.7 eV, and the standard errors leave that out.", "A stack has a gap if r²SCAN gives it over 0.3 eV at its one k-point. The others are averaged in, and the mean is unsound if they are the majority.", "The learned potential treated Tm as Lu. DFT has Tm with its 4f shell in the core, so the edges leave out any 4f levels.", "By our own rule, a cell is partly crystallised if its cations' strongest Bragg peak is over half a perfect crystal's. Glassy ones have 0.15 to 0.4 of it, and some lie between.", "The hybrid's gaps of these glasses can miss those of real films by about 2 eV either way. Silica's is 9.9 eV against a measured 8.9 (Afanas'ev and Stesmans, 2000)."], "against_photoemission": "This very pair wasn't compared. In the check's SiO₂ on Si, the insulator's conduction edge over the channel's valence edge is 0.11 eV below the median of 3 series of measurements (whose values span 0.2 eV), and the barrier for holes is 1.13 eV above the median of 5 series of measurements (whose values span 0.5 eV). This design may miss by another amount.", "this_stack": {"electron_barrier_ev": 2.04, "hole_barrier_ev": 5.253, "r2scan_gap_at_one_k_point_ev": 1.28}, "mean_of_all_stacks": {"electron_barrier_ev": 2.636, "hole_barrier_ev": 4.652, "percent_with_a_gap": 80.0}, "partly_crystallised": false, "strongest_bragg_peak_of_the_cations": 0.219, "mean_atom_of_the_channel_faces": {"bonds_to_insulator_anions": 2.062, "bonds_to_insulator_cations": 0.0, "bonds_along_the_face": 0.0, "share_with_under_four_bonds": 0.0}, "largest_force_left_ev_angstrom": 0.03, "quench_ps": 13.8, "structure_from_learned_potential": {"lattice_angstrom": [[10.88, 0.0, 0.0], [0.0, 10.88, 0.0], [0.0, 0.0, 31.325]], "sites_fractional": [["Si", 0.014, 0.0056, 0.432], ["Si", 0.2069, 0.2272, 0.4402], ["Si", 0.9777, 0.475, 0.4314], ["Si", 0.2779, 0.7696, 0.4296], ["Si", 0.4781, 0.9777, 0.4306], ["Si", 0.7679, 0.2738, 0.4332], ["Si", 0.5332, 0.5285, 0.4328], ["Si", 0.7416, 0.7354, 0.4334], ["Si", 0.1215, 0.3692, 0.3908], ["Si", 0.3677, 0.1318, 0.3954], ["Si", 0.1276, 0.872, 0.3889], ["Si", 0.3823, 0.6231, 0.3896], ["Si", 0.6277, 0.3784, 0.3899], ["Si", 0.872, 0.123, 0.392], ["Si", 0.6274, 0.8744, 0.3902], ["Si", 0.8777, 0.6246, 0.39], ["Si", 0.9976, 0.246, 0.3471], ["Si", 0.2512, 0.0047, 0.3478], ["Si", 0.0013, 0.7488, 0.3468], ["Si", 0.25, 0.4978, 0.3487], ["Si", 0.4971, 0.2505, 0.3495], ["Si", 0.7494, 0.001, 0.3475], ["Si", 0.503, 0.7501, 0.3462], ["Si", 0.7513, 0.5018, 0.3463], ["Si", 0.125, 0.125, 0.3039], ["Si", 0.375, 0.375, 0.3039], ["Si", 0.125, 0.625, 0.3039], ["Si", 0.375, 0.875, 0.3039], ["Si", 0.625, 0.125, 0.3039], ["Si", 0.875, 0.375, 0.3039], ["Si", 0.625, 0.625, 0.3039], ["Si", 0.875, 0.875, 0.3039], ["Si", 0.0, 0.0, 0.2605], ["Si", 0.25, 0.25, 0.2605], ["Si", 0.0, 0.5, 0.2605], ["Si", 0.25, 0.75, 0.2605], ["Si", 0.5, 0.0, 0.2605], ["Si", 0.75, 0.25, 0.2605], ["Si", 0.5, 0.5, 0.2605], ["Si", 0.75, 0.75, 0.2605], ["Si", 0.125, 0.375, 0.2171], ["Si", 0.375, 0.125, 0.2171], ["Si", 0.125, 0.875, 0.2171], ["Si", 0.375, 0.625, 0.2171], ["Si", 0.625, 0.375, 0.2171], ["Si", 0.875, 0.125, 0.2171], ["Si", 0.625, 0.875, 0.2171], ["Si", 0.875, 0.625, 0.2171], ["Si", 0.0, 0.25, 0.1737], ["Si", 0.25, 0.0, 0.1737], ["Si", 0.0, 0.75, 0.1737], ["Si", 0.25, 0.5, 0.1737], ["Si", 0.5, 0.25, 0.1737], ["Si", 0.75, 0.0, 0.1737], ["Si", 0.5, 0.75, 0.1737], ["Si", 0.75, 0.5, 0.1737], ["Si", 0.125, 0.125, 0.1302], ["Si", 0.375, 0.375, 0.1302], ["Si", 0.125, 0.625, 0.1302], ["Si", 0.375, 0.875, 0.1302], ["Si", 0.625, 0.125, 0.1302], ["Si", 0.875, 0.375, 0.1302], ["Si", 0.625, 0.625, 0.1302], ["Si", 0.875, 0.875, 0.1302], ["Si", 0.0047, 0.9963, 0.0854], ["Si", 0.2513, 0.2477, 0.0843], ["Si", 0.0062, 0.4948, 0.0888], ["Si", 0.2498, 0.7501, 0.0844], ["Si", 0.4981, 0.0077, 0.0851], ["Si", 0.7477, 0.2461, 0.0877], ["Si", 0.4948, 0.5074, 0.0866], ["Si", 0.7486, 0.7509, 0.0879], ["Si", 0.1325, 0.3811, 0.0417], ["Si", 0.3779, 0.1323, 0.0364], ["Si", 0.1228, 0.869, 0.0381], ["Si", 0.376, 0.6298, 0.038], ["Si", 0.6153, 0.3719, 0.0478], ["Si", 0.8765, 0.1232, 0.0447], ["Si", 0.6287, 0.8799, 0.045], ["Si", 0.8749, 0.6182, 0.0496], ["Si", 0.9711, 0.2825, 0.0064], ["Si", 0.2698, 0.981, 0.9957], ["Si", 0.0161, 0.6995, 0.0023], ["Si", 0.2504, 0.5047, 0.9923], ["Si", 0.4772, 0.2988, 0.9951], ["Si", 0.7559, 0.996, 0.0001], ["Si", 0.4874, 0.7864, 0.9997], ["Si", 0.7606, 0.4785, 0.0097], ["Si", 0.3644, 0.2609, 0.8181], ["O", 0.2251, 0.7023, 0.4718], ["Si", 0.7829, 0.6792, 0.8612], ["O", 0.5723, 0.7471, 0.9577], ["Si", 0.5643, 0.7226, 0.5851], ["O", 0.3641, 0.3911, 0.9842], ["O", 0.2457, 0.527, 0.9337], ["O", 0.4922, 0.4843, 0.4799], ["O", 0.2049, 0.9509, 0.873], ["O", 0.9947, 0.34, 0.5361], ["O", 0.6613, 0.6579, 0.62], ["Si", 0.9014, 0.8298, 0.9314], ["O", 0.2473, 0.7136, 0.6634], ["Si", 0.6377, 0.0046, 0.5829], ["O", 0.5647, 0.2852, 0.9514], ["O", 0.0507, 0.5306, 0.4724], ["O", 0.0691, 0.8242, 0.7058], ["O", 0.8292, 0.9671, 0.7349], ["Si", 0.0927, 0.1132, 0.6078], ["O", 0.0214, 0.1014, 0.8945], ["O", 0.3349, 0.7534, 0.9021], ["Si", 0.8269, 0.1157, 0.731], ["O", 0.9116, 0.4287, 0.781], ["O", 0.038, 0.8812, 0.9246], ["Tm", 0.6419, 0.9551, 0.7626], ["O", 0.8006, 0.2104, 0.9204], ["Si", 0.2799, 0.0726, 0.678], ["O", 0.2721, 0.2912, 0.8553], ["O", 0.4773, 0.6762, 0.7815], ["O", 0.8153, 0.6166, 0.6771], ["O", 0.8223, 0.9252, 0.9597], ["O", 0.9488, 0.6653, 0.7685], ["O", 0.8037, 0.776, 0.4789], ["O", 0.6492, 0.521, 0.7577], ["O", 0.3202, 0.3448, 0.7109], ["O", 0.6906, 0.154, 0.7504], ["O", 0.227, 0.3418, 0.5683], ["O", 0.7651, 0.0082, 0.6111], ["O", 0.4896, 0.2166, 0.5229], ["Si", 0.1241, 0.6319, 0.5001], ["O", 0.8415, 0.1541, 0.6815], ["O", 0.9462, 0.3616, 0.6985], ["O", 0.8391, 0.7992, 0.8852], ["O", 0.6895, 0.6183, 0.8941], ["Si", 0.3478, 0.6037, 0.9052], ["O", 0.2336, 0.0967, 0.6282], ["O", 0.2985, 0.1903, 0.7781], ["O", 0.6601, 0.0891, 0.9768], ["O", 0.0208, 0.2258, 0.6304], ["Tm", 0.3, 0.5531, 0.7939], ["O", 0.809, 0.3473, 0.6288], ["O", 0.0129, 0.989, 0.6121], ["O", 0.1105, 0.5285, 0.8165], ["Si", 0.1254, 0.2778, 0.5351], ["O", 0.5612, 0.6451, 0.5412], ["O", 0.4925, 0.181, 0.8256], ["O", 0.892, 0.5874, 0.8462], ["O", 0.1268, 0.6068, 0.9918], ["Si", 0.324, 0.8654, 0.8675], ["O", 0.4308, 0.7206, 0.6075], ["O", 0.8782, 0.5889, 0.5901], ["O", 0.9268, 0.7077, 0.9592], ["O", 0.1227, 0.3423, 0.7554], ["Tm", 0.6016, 0.3262, 0.771], ["Si", 0.2825, 0.4822, 0.5693], ["Si", 0.2111, 0.805, 0.7012], ["Si", 0.2301, 0.2535, 0.738], ["O", 0.4113, 0.1417, 0.6851], ["O", 0.8693, 0.8031, 0.6334], ["O", 0.3198, 0.5505, 0.8581], ["Si", 0.4362, 0.2925, 0.6817], ["O", 0.377, 0.8736, 0.4453], ["O", 0.6986, 0.22, 0.4747], ["Tm", 0.6332, 0.527, 0.6846], ["O", 0.6981, 0.7048, 0.8189], ["O", 0.61, 0.8587, 0.5746], ["O", 0.8639, 0.3815, 0.9918], ["O", 0.6368, 0.633, 0.4432], ["O", 0.1151, 0.1099, 0.4436], ["O", 0.0241, 0.732, 0.5149], ["O", 0.2083, 0.0342, 0.9512], ["O", 0.1235, 0.1402, 0.5576], ["Si", 0.3859, 0.801, 0.7758], ["Si", 0.3585, 0.6367, 0.6428], ["O", 0.547, 0.0327, 0.4716], ["O", 0.5954, 0.1127, 0.8965], ["Si", 0.5456, 0.0563, 0.8532], ["Si", 0.902, 0.2738, 0.6585], ["Si", 0.5439, 0.4996, 0.5287], ["O", 0.457, 0.5874, 0.6769], ["O", 0.1994, 0.5659, 0.538], ["Si", 0.9505, 0.2224, 0.9147], ["O", 0.4531, 0.92, 0.7612], ["O", 0.1789, 0.1456, 0.7073], ["Si", 0.6609, 0.1791, 0.9359], ["O", 0.4788, 0.5576, 0.9221], ["O", 0.9882, 0.3399, 0.8875], ["Tm", 0.8394, 0.4148, 0.5668], ["O", 0.6766, 0.7595, 0.7399], ["O", 0.6851, 0.535, 0.9696], ["O", 0.6496, 0.9936, 0.8254], ["O", 0.2857, 0.9317, 0.6908], ["Si", 0.815, 0.6624, 0.6275], ["O", 0.6807, 0.0684, 0.5382], ["O", 0.6678, 0.4288, 0.5388], ["O", 0.3123, 0.7955, 0.8209], ["Si", 0.9669, 0.5581, 0.8021], ["Si", 0.6085, 0.6158, 0.9368], ["Tm", 0.1526, 0.4256, 0.8777], ["O", 0.5211, 0.0722, 0.6019], ["Si", 0.6311, 0.6618, 0.7753], ["Si", 0.5998, 0.1405, 0.5028], ["O", 0.4442, 0.3306, 0.6333], ["Si", 0.9181, 0.8327, 0.506], ["O", 0.0177, 0.2262, 0.9612], ["O", 0.4218, 0.3876, 0.7951], ["O", 0.3821, 0.8844, 0.9829], ["Tm", 0.4061, 0.2131, 0.5823], ["O", 0.9273, 0.1943, 0.7585], ["O", 0.4232, 0.4543, 0.5558], ["Si", 0.1179, 0.9993, 0.9116], ["O", 0.4394, 0.9573, 0.8648], ["O", 0.9691, 0.9451, 0.4769], ["O", 0.2021, 0.2759, 0.4898], ["O", 0.8784, 0.8804, 0.5524], ["Si", 0.8828, 0.9224, 0.6018], ["O", 0.5603, 0.3422, 0.7063], ["O", 0.279, 0.7414, 0.7447], ["O", 0.2813, 0.5329, 0.6169], ["Si", 0.9747, 0.3328, 0.7485], ["O", 0.8724, 0.3762, 0.4474], ["Tm", 0.8896, 0.7735, 0.7182]]}, "structure_after_r2scan": {"lattice_angstrom": [[10.88, 0.0, 0.0], [0.0, 10.88, 0.0], [0.0, 0.0, 31.325]], "sites_fractional": [["Si", 0.0136, 0.0076, 0.4326], ["Si", 0.2055, 0.2263, 0.4398], ["Si", 0.9783, 0.4781, 0.4308], ["Si", 0.2797, 0.7734, 0.4312], ["Si", 0.4792, 0.9789, 0.4307], ["Si", 0.7721, 0.2771, 0.4327], ["Si", 0.5322, 0.5283, 0.4318], ["Si", 0.7382, 0.733, 0.4333], ["Si", 0.1217, 0.3697, 0.3911], ["Si", 0.3675, 0.1322, 0.3958], ["Si", 0.1276, 0.8728, 0.3902], ["Si", 0.3805, 0.6255, 0.3904], ["Si", 0.6278, 0.3779, 0.39], ["Si", 0.8731, 0.124, 0.3922], ["Si", 0.6264, 0.8743, 0.3905], ["Si", 0.8766, 0.6262, 0.3899], ["Si", 0.9981, 0.2464, 0.3469], ["Si", 0.2507, 0.0044, 0.348], ["Si", 0.0019, 0.7499, 0.347], ["Si", 0.2503, 0.4985, 0.3486], ["Si", 0.4972, 0.25, 0.3492], ["Si", 0.7497, 0.0008, 0.3476], ["Si", 0.5027, 0.75, 0.3462], ["Si", 0.7511, 0.5017, 0.3462], ["Si", 0.125, 0.125, 0.3039], ["Si", 0.375, 0.375, 0.3039], ["Si", 0.125, 0.625, 0.3039], ["Si", 0.375, 0.875, 0.3039], ["Si", 0.625, 0.125, 0.3039], ["Si", 0.875, 0.375, 0.3039], ["Si", 0.625, 0.625, 0.3039], ["Si", 0.875, 0.875, 0.3039], ["Si", 0.0, 0.0, 0.2605], ["Si", 0.25, 0.25, 0.2605], ["Si", 0.0, 0.5, 0.2605], ["Si", 0.25, 0.75, 0.2605], ["Si", 0.5, 0.0, 0.2605], ["Si", 0.75, 0.25, 0.2605], ["Si", 0.5, 0.5, 0.2605], ["Si", 0.75, 0.75, 0.2605], ["Si", 0.125, 0.375, 0.2171], ["Si", 0.375, 0.125, 0.2171], ["Si", 0.125, 0.875, 0.2171], ["Si", 0.375, 0.625, 0.2171], ["Si", 0.625, 0.375, 0.2171], ["Si", 0.875, 0.125, 0.2171], ["Si", 0.625, 0.875, 0.2171], ["Si", 0.875, 0.625, 0.2171], ["Si", 0.0, 0.25, 0.1737], ["Si", 0.25, 0.0, 0.1737], ["Si", 0.0, 0.75, 0.1737], ["Si", 0.25, 0.5, 0.1737], ["Si", 0.5, 0.25, 0.1737], ["Si", 0.75, 0.0, 0.1737], ["Si", 0.5, 0.75, 0.1737], ["Si", 0.75, 0.5, 0.1737], ["Si", 0.125, 0.125, 0.1302], ["Si", 0.375, 0.375, 0.1302], ["Si", 0.125, 0.625, 0.1302], ["Si", 0.375, 0.875, 0.1302], ["Si", 0.625, 0.125, 0.1302], ["Si", 0.875, 0.375, 0.1302], ["Si", 0.625, 0.625, 0.1302], ["Si", 0.875, 0.875, 0.1302], ["Si", 0.0031, 0.997, 0.085], ["Si", 0.2512, 0.2479, 0.0848], ["Si", 0.0048, 0.4964, 0.0892], ["Si", 0.2495, 0.7497, 0.0846], ["Si", 0.498, 0.008, 0.0851], ["Si", 0.7495, 0.2433, 0.0879], ["Si", 0.4947, 0.5072, 0.0872], ["Si", 0.7481, 0.7519, 0.0885], ["Si", 0.132, 0.382, 0.0428], ["Si", 0.3759, 0.1313, 0.0365], ["Si", 0.1201, 0.8672, 0.0386], ["Si", 0.3774, 0.6303, 0.0385], ["Si", 0.6147, 0.3691, 0.0499], ["Si", 0.8773, 0.1237, 0.0425], ["Si", 0.6291, 0.8799, 0.0451], ["Si", 0.8724, 0.6197, 0.0502], ["Si", 0.9723, 0.2876, 0.0061], ["Si", 0.2674, 0.9774, 0.9972], ["Si", 0.0148, 0.6977, 0.0028], ["Si", 0.2509, 0.5051, 0.994], ["Si", 0.4762, 0.2985, 0.9976], ["Si", 0.7547, 0.9939, 0.9992], ["Si", 0.4874, 0.7863, 0.0003], ["Si", 0.7572, 0.4784, 0.0124], ["Si", 0.3598, 0.2636, 0.8169], ["O", 0.2273, 0.7082, 0.4743], ["Si", 0.7778, 0.6693, 0.8622], ["O", 0.57, 0.7471, 0.9576], ["Si", 0.5538, 0.7261, 0.581], ["O", 0.3644, 0.3915, 0.9854], ["O", 0.2463, 0.5274, 0.9346], ["O", 0.4866, 0.4789, 0.4784], ["O", 0.203, 0.9526, 0.873], ["O", 0.9929, 0.3502, 0.5347], ["O", 0.6586, 0.662, 0.6122], ["Si", 0.8988, 0.824, 0.9308], ["O", 0.2559, 0.7034, 0.6671], ["Si", 0.6258, 0.0071, 0.5809], ["O", 0.5655, 0.2848, 0.9543], ["O", 0.0511, 0.5363, 0.4718], ["O", 0.0638, 0.8116, 0.7036], ["O", 0.8308, 0.9697, 0.7333], ["Si", 0.0727, 0.1211, 0.6054], ["O", 0.0174, 0.0993, 0.8975], ["O", 0.3322, 0.756, 0.903], ["Si", 0.8296, 0.1181, 0.7312], ["O", 0.911, 0.4251, 0.7809], ["O", 0.0347, 0.874, 0.9215], ["Tm", 0.6424, 0.9592, 0.763], ["O", 0.8034, 0.2138, 0.9246], ["Si", 0.2653, 0.0742, 0.6747], ["O", 0.267, 0.2949, 0.854], ["O", 0.4741, 0.6776, 0.7781], ["O", 0.7966, 0.615, 0.6748], ["O", 0.8247, 0.9209, 0.9601], ["O", 0.9399, 0.6625, 0.7676], ["O", 0.7996, 0.7741, 0.4793], ["O", 0.6463, 0.5188, 0.7551], ["O", 0.3218, 0.3431, 0.7069], ["O", 0.7008, 0.1579, 0.7553], ["O", 0.2209, 0.341, 0.5686], ["O", 0.7474, 0.0007, 0.612], ["O", 0.4955, 0.2236, 0.5202], ["Si", 0.1215, 0.6374, 0.5], ["O", 0.8279, 0.1619, 0.6817], ["O", 0.9378, 0.3674, 0.6975], ["O", 0.831, 0.7928, 0.8853], ["O", 0.6982, 0.6043, 0.8985], ["Si", 0.3456, 0.6059, 0.9055], ["O", 0.21, 0.1042, 0.6271], ["O", 0.2942, 0.1967, 0.7762], ["O", 0.6555, 0.0793, 0.974], ["O", 0.9947, 0.2368, 0.6258], ["Tm", 0.2981, 0.5562, 0.7936], ["O", 0.7833, 0.3606, 0.6327], ["O", 0.9938, 0.9975, 0.6124], ["O", 0.1073, 0.5308, 0.8155], ["Si", 0.1202, 0.281, 0.5333], ["O", 0.5416, 0.649, 0.5373], ["O", 0.4849, 0.1797, 0.825], ["O", 0.8904, 0.583, 0.8461], ["O", 0.1259, 0.6057, 0.9922], ["Si", 0.3253, 0.8703, 0.8692], ["O", 0.4255, 0.7188, 0.607], ["O", 0.8793, 0.5834, 0.5915], ["O", 0.9266, 0.7032, 0.9591], ["O", 0.1242, 0.3534, 0.7512], ["Tm", 0.6052, 0.3305, 0.7739], ["Si", 0.2741, 0.4831, 0.5691], ["Si", 0.2072, 0.8026, 0.7006], ["Si", 0.229, 0.2584, 0.7353], ["O", 0.4006, 0.1387, 0.6788], ["O", 0.8633, 0.8019, 0.6328], ["O", 0.3136, 0.5555, 0.8582], ["Si", 0.4404, 0.2847, 0.6811], ["O", 0.3784, 0.8771, 0.4479], ["O", 0.7085, 0.2243, 0.476], ["Tm", 0.6341, 0.4874, 0.6733], ["O", 0.6841, 0.6825, 0.8217], ["O", 0.5901, 0.8647, 0.5703], ["O", 0.8626, 0.3857, 0.9931], ["O", 0.6358, 0.6299, 0.4459], ["O", 0.1143, 0.1097, 0.4474], ["O", 0.0208, 0.7359, 0.5157], ["O", 0.2019, 0.0273, 0.9526], ["O", 0.1032, 0.1447, 0.5555], ["Si", 0.3863, 0.806, 0.7748], ["Si", 0.3625, 0.6299, 0.6428], ["O", 0.5529, 0.0348, 0.4711], ["O", 0.6023, 0.1314, 0.8934], ["Si", 0.5416, 0.0606, 0.8546], ["Si", 0.885, 0.2817, 0.6584], ["Si", 0.534, 0.5021, 0.5267], ["O", 0.4671, 0.5765, 0.6736], ["O", 0.1919, 0.5699, 0.5395], ["Si", 0.9513, 0.2256, 0.9147], ["O", 0.4535, 0.9232, 0.7583], ["O", 0.1729, 0.1486, 0.7067], ["Si", 0.6613, 0.1816, 0.9368], ["O", 0.4781, 0.5595, 0.9205], ["O", 0.9839, 0.3355, 0.8831], ["Tm", 0.8337, 0.4137, 0.5662], ["O", 0.6827, 0.7664, 0.7448], ["O", 0.6714, 0.5343, 0.9746], ["O", 0.6384, 0.9878, 0.8267], ["O", 0.2717, 0.9328, 0.6872], ["Si", 0.8066, 0.6626, 0.6255], ["O", 0.681, 0.0748, 0.5387], ["O", 0.6574, 0.4368, 0.5419], ["O", 0.3256, 0.8047, 0.8221], ["Si", 0.9633, 0.5568, 0.8014], ["Si", 0.6064, 0.6132, 0.9385], ["Tm", 0.1478, 0.4289, 0.878], ["O", 0.5115, 0.0807, 0.5991], ["Si", 0.6286, 0.6573, 0.7741], ["Si", 0.6054, 0.144, 0.501], ["O", 0.4764, 0.3378, 0.6353], ["Si", 0.913, 0.8342, 0.5055], ["O", 0.0255, 0.2471, 0.9594], ["O", 0.4204, 0.3904, 0.7954], ["O", 0.3806, 0.8829, 0.9837], ["Tm", 0.4167, 0.2362, 0.5792], ["O", 0.9391, 0.1936, 0.7555], ["O", 0.4156, 0.4519, 0.5552], ["Si", 0.1143, 0.9949, 0.9121], ["O", 0.437, 0.9673, 0.8719], ["O", 0.9632, 0.9481, 0.4774], ["O", 0.2033, 0.2797, 0.4898], ["O", 0.8682, 0.8796, 0.5521], ["Si", 0.8695, 0.9224, 0.6012], ["O", 0.5599, 0.322, 0.7099], ["O", 0.271, 0.7517, 0.7467], ["O", 0.2806, 0.5268, 0.6176], ["Si", 0.9761, 0.3358, 0.7466], ["O", 0.8734, 0.3809, 0.4487], ["Tm", 0.8804, 0.7695, 0.7162]]}, "definitions": "The barrier for holes is the channel's valence edge less the insulator's, and that for electrons is the insulator's conduction edge less the channel's. By our own rule, the glass's valence edge passes over one filled level for every 20 anions, which in oxides usually puts it 0.2 to 0.7 eV under the highest, and with nitrogen can put it further. Its conduction edge passes over up to as many empty levels that are spread over fewer than ten atoms.", "run_times": ["r²SCAN and HSE06 on the channel's crystal in our DFT code (8 atoms): 26 s on 16 vCPUs (Intel Xeon).", "melt, quench and vibrations of the glass with PET-MAD, 6 runs (116 atoms): 1,670 to 2,416 s each on 4 vCPUs (AMD EPYC, Intel Xeon).", "r²SCAN relaxation of the glass in our DFT code, 6 runs (116 atoms): 146 to 759 s each on 16 vCPUs (AMD EPYC, Intel Xeon).", "levels of the glass in our DFT code, once with HSE06 and twice with dielectric-dependent PBE0, 6 runs (116 atoms): 254 to 1,258 s each on 16 vCPUs (AMD EPYC, Intel Xeon).", "melt and quench of the insulator on the channel with PET-MAD, 10 runs (220 atoms): 534 to 1,383 s each on 16 vCPUs (AMD EPYC, Intel Xeon).", "r²SCAN relaxation of the stack in our DFT code, 10 runs (220 atoms): 83 to 177 s each on 16 vCPUs (AMD EPYC, Intel Xeon)."]}